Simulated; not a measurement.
{"formula": "Ti2V2O7", "space_group": "P1", "property": "infrared spectrum", "method": {"name": "r²SCAN+U (U = 1.4 eV on Ti and 1 eV on V), from the harmonic vibrations at Γ and the Born charges, with those charges from Berry phases, and with the electronic permittivity in HSE06", "program": "dft", "known_error": "In our tests of r²SCAN on 200 measured infrared and Raman lines of 41 crystals, half of the frequencies were within 1.6% and nine in ten within 7%, soft ones worst, but no intensity was compared with a measurement; none of those tests was on a magnet."}, "notes": ["In our tests HSE06's electronic permittivity was 5% below the measured one in MnO, and 7 to 25% below PBEsol+U's in four oxides.", "By symmetry, the optical modes are 30A, seen in both Raman and infrared spectra.", "Only a few kinds of bond are examined in naming a mode's motion, so it may also stretch others.", "The lines are at their harmonic, transverse frequencies. Stability away from Γ wasn't calculated. Intensities are areas, averaged over directions and for a mole of the formula as it's written. A relative one has the largest as 100. Only the main shares of the kinetic energy are given.", "The remaining notes are on the crystal's structure and ground state.", "In our tests on oxides, the gap in r²SCAN with a U missed measured ones by 0.5 eV on average, and was about as often too wide as too narrow.", "r²SCAN+U can choose the wrong magnetic order, or give one to a crystal that really has none.", "With a U, an order of the d orbitals can distort a crystal far more than it really does."], "caution": "Some of these results are doubtful; see the notes after them.", "structure": {"cell": {"a": 5.086, "b": 5.223, "c": 5.331, "alpha": 103.14, "beta": 103.51, "gamma": 92.72}, "sites": [["Ti", "1a", 0, 0, 0], ["Ti", "1a", 0.0188, 0.2503, 0.5436], ["V", "1a", 0.4654, 0.8149, 0.5677], ["V", "1a", 0.5639, 0.4347, 0.9595], ["O", "1a", 0.1564, 0.9667, 0.3453], ["O", "1a", 0.2721, 0.5358, 0.6795], ["O", "1a", 0.2752, 0.1013, 0.8558], ["O", "1a", 0.5174, 0.6393, 0.2585], ["O", "1a", 0.7404, 0.1508, 0.6942], ["O", "1a", 0.7805, 0.699, 0.8377], ["O", "1a", 0.8527, 0.2796, 0.2024]], "relaxed_in": "r²SCAN+U (U = 1.4 eV on Ti and 1 eV on V)", "starting_structure": "a calculated one from the Alexandria database"}, "values": {"infrared_active_lines": 30, "strongest_line_cm-1": 612, "its_intensity_km_per_mol": 2022, "total_intensity_km_per_mol": 11700, "highest_polar_longitudinal_frequency_cm-1": 864, "lines": [{"frequency_cm-1": 78, "symmetry": "A", "relative_intensity": 2, "raman_active": true, "kinetic_energy": "O 75%"}, {"frequency_cm-1": 152, "symmetry": "A", "relative_intensity": 2, "raman_active": true, "kinetic_energy": "O 80%"}, {"frequency_cm-1": 173, "symmetry": "A", "relative_intensity": 2, "raman_active": true, "kinetic_energy": "O 60%, Ti 23%, V 17%"}, {"frequency_cm-1": 185, "symmetry": "A", "relative_intensity": 7, "raman_active": true, "kinetic_energy": "Ti 52%, O 33%, V 15%"}, {"frequency_cm-1": 197, "symmetry": "A", "relative_intensity": 31, "raman_active": true, "kinetic_energy": "O 64%, Ti 29%"}, {"frequency_cm-1": 229, "symmetry": "A", "relative_intensity": 2, "raman_active": true, "kinetic_energy": "V 43%, O 34%, Ti 23%"}, {"frequency_cm-1": 254, "symmetry": "A", "relative_intensity": 1, "raman_active": true, "kinetic_energy": "O 41%, V 38%, Ti 21%"}, {"frequency_cm-1": 262, "symmetry": "A", "relative_intensity": 0, "raman_active": true, "kinetic_energy": "V 44%, O 32%, Ti 24%"}, {"frequency_cm-1": 279, "symmetry": "A", "relative_intensity": 1, "raman_active": true, "kinetic_energy": "O 52%, V 34%"}, {"frequency_cm-1": 294, "symmetry": "A", "relative_intensity": 7, "raman_active": true, "kinetic_energy": "O 68%, V 18%"}, {"frequency_cm-1": 300, "symmetry": "A", "relative_intensity": 4, "raman_active": true, "kinetic_energy": "O 76%"}, {"frequency_cm-1": 338, "symmetry": "A", "relative_intensity": 6, "raman_active": true, "kinetic_energy": "O 78%, V 19%"}, {"frequency_cm-1": 348, "symmetry": "A", "relative_intensity": 3, "raman_active": true, "kinetic_energy": "O 77%"}, {"frequency_cm-1": 367, "symmetry": "A", "relative_intensity": 41, "raman_active": true, "kinetic_energy": "O 73%, V 24%"}, {"frequency_cm-1": 368, "symmetry": "A", "relative_intensity": 14, "raman_active": true, "kinetic_energy": "O 60%, V 27%"}, {"frequency_cm-1": 388, "symmetry": "A", "relative_intensity": 19, "raman_active": true, "kinetic_energy": "O 50%, V 34%, Ti 15%", "motion": "stretches V–O"}, {"frequency_cm-1": 394, "symmetry": "A", "relative_intensity": 9, "raman_active": true, "kinetic_energy": "V 49%, O 42%"}, {"frequency_cm-1": 408, "symmetry": "A", "relative_intensity": 15, "raman_active": true, "kinetic_energy": "V 47%, O 34%, Ti 19%"}, {"frequency_cm-1": 435, "symmetry": "A", "relative_intensity": 80, "raman_active": true, "kinetic_energy": "O 92%", "motion": "stretches V–O"}, {"frequency_cm-1": 442, "symmetry": "A", "relative_intensity": 14, "raman_active": true, "kinetic_energy": "O 90%", "motion": "stretches V–O"}, {"frequency_cm-1": 472, "symmetry": "A", "relative_intensity": 0, "raman_active": true, "kinetic_energy": "Ti 46%, O 43%"}, {"frequency_cm-1": 508, "symmetry": "A", "relative_intensity": 49, "raman_active": true, "kinetic_energy": "O 72%, Ti 24%", "motion": "stretches Ti–O and V–O"}, {"frequency_cm-1": 543, "symmetry": "A", "relative_intensity": 0, "raman_active": true, "kinetic_energy": "O 87%", "motion": "stretches Ti–O"}, {"frequency_cm-1": 612, "symmetry": "A", "relative_intensity": 100, "raman_active": true, "kinetic_energy": "O 73%, Ti 26%", "motion": "stretches Ti–O"}, {"frequency_cm-1": 624, "symmetry": "A", "relative_intensity": 70, "raman_active": true, "kinetic_energy": "O 78%, Ti 17%", "motion": "stretches V–O"}, {"frequency_cm-1": 660, "symmetry": "A", "relative_intensity": 36, "raman_active": true, "kinetic_energy": "O 83%", "motion": "stretches V–O and Ti–O"}, {"frequency_cm-1": 670, "symmetry": "A", "relative_intensity": 44, "raman_active": true, "kinetic_energy": "O 75%, Ti 23%", "motion": "stretches Ti–O"}, {"frequency_cm-1": 720, "symmetry": "A", "relative_intensity": 12, "raman_active": true, "kinetic_energy": "O 93%", "motion": "stretches Ti–O"}, {"frequency_cm-1": 739, "symmetry": "A", "relative_intensity": 7, "raman_active": true, "kinetic_energy": "O 87%", "motion": "stretches Ti–O"}, {"frequency_cm-1": 777, "symmetry": "A", "relative_intensity": 0, "raman_active": true, "kinetic_energy": "O 92%", "motion": "stretches Ti–O and V–O"}]}, "ground_state": {"method": "r²SCAN+U", "program": "dft", "energy_above_hull_meV_per_atom": 86, "magnetic_order": "ferromagnetic", "kind_of_order_is_decided_in_this_method": false}, "notes_on_the_results": {"notes": ["For one entry of the Born tensor of the site O4, r²SCAN+U gives 2.04 e and HSE06 gives −1.40 e. So large a difference is rare in our runs, and either calculation's Born charges may be far off, as may any figure that rests on them.", "The Born charges, as means over directions and each element's atoms, are 4.53 for Ti, 2.35 for V and −1.96 for O. A line's dipole needn't follow from the mean Born charges, since their principal values run from 3.00 to 5.56 for Ti, from 0.23 to 3.45 for V and from −3.87 to 2.98 for O.", "The remaining notes are on the crystal's structure and ground state.", "The crystal's relaxation began in space group P-1 with 11 atoms in the primitive cell, and didn't keep that symmetry.", "The magnetic order is undecided, since the lowest states are too close to rank with confidence.", "The gap depends on the order: in r²SCAN+U and on the same k-points, another state, with opposed spins and no net moment, has a gap that is 0.15 eV wider."]}, "run_times": {"this_property": ["r²SCAN+U finite-difference Γ-point phonons with their ground state (11 atoms, 180 k-points, spin-polarised): 14 min on 16 vCPUs (Intel Xeon).", "r²SCAN+U single point with Berry-phase polarisation, 67 runs (11 atoms, 392 k-points, spin-polarised): 20 to 85 s each on 16 vCPUs, summing to 43 min.", "HSE06 single point (11 atoms, 72 k-points, spin-polarised): 8.7 min on 16 vCPUs (Intel Xeon).", "HSE06 DFPT permittivity and Born charges with their ground state (11 atoms, 72 k-points, 288-point k-mesh for the field's response in a reduced basis, 10×10×10 k-mesh for the sum of the electric susceptibility, 3×3×3 k-mesh for the exact exchange in that response, spin-polarised): 84 min on 32 vCPUs (Intel Xeon).", "Together these used 62 vCPU-hours."]}}